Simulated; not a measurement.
{"formula": "C5H7N3O4", "space_group": "P-1", "property": "electric field gradients and quadrupole couplings", "method": {"name": "r²SCAN+rVV10", "program": "dft", "known_error": "In our tests on 74 crystals, 83 quadrupole couplings of various elements lay typically 10% from the measured ones, and within 25% four times in five, though small ones can be far off."}, "notes": ["The gradients are for atoms at rest. Vzz is the tensor's principal value of largest size. A coupling is the size of eQVzz/h, for the isotope's tabulated quadrupole moment Q (Stone, IAEA, INDC(NDS)-0833, 2021). A site's number counts its element's sites in the structure's order.", "Our tests had no ²H, and no ¹⁴N in a molecule. Where water or a CH₃, NH₃ or NH₄ group turns, a measured coupling is an average, and can be far smaller.", "The remaining notes are on the crystal's structure and ground state.", "In a crystal of molecules, the gap in r²SCAN+rVV10 was typically 35 to 45% narrower than by G₀W₀ in our tests."], "caution": "Some of these results are doubtful; see the notes after them.", "values": {"sites": {"C1": {"Vzz_1e21_V_per_m2": 1.07, "asymmetry": 0.49}, "C2": {"Vzz_1e21_V_per_m2": 4.21, "asymmetry": 0.84}, "C3": {"Vzz_1e21_V_per_m2": -2.53, "asymmetry": 0.68}, "C4": {"Vzz_1e21_V_per_m2": 2.37, "asymmetry": 0.95}, "C5": {"Vzz_1e21_V_per_m2": 2.43, "asymmetry": 0.32}, "H1": {"Vzz_1e21_V_per_m2": 2.78, "asymmetry": 0.03, "isotope": "2H", "quadrupole_coupling_size_MHz": 0.192, "highest_NQR_line_MHz": 0.145}, "H2": {"Vzz_1e21_V_per_m2": 2.79, "asymmetry": 0.04, "isotope": "2H", "quadrupole_coupling_size_MHz": 0.193, "highest_NQR_line_MHz": 0.147}, "H3": {"Vzz_1e21_V_per_m2": 2.83, "asymmetry": 0.06, "isotope": "2H", "quadrupole_coupling_size_MHz": 0.196, "highest_NQR_line_MHz": 0.15}, "H4": {"Vzz_1e21_V_per_m2": 2.84, "asymmetry": 0.03, "isotope": "2H", "quadrupole_coupling_size_MHz": 0.196, "highest_NQR_line_MHz": 0.149}, "H5": {"Vzz_1e21_V_per_m2": 2.11, "asymmetry": 0.17, "isotope": "2H", "quadrupole_coupling_size_MHz": 0.146, "highest_NQR_line_MHz": 0.115}, "H6": {"Vzz_1e21_V_per_m2": 2.79, "asymmetry": 0.07, "isotope": "2H", "quadrupole_coupling_size_MHz": 0.193, "highest_NQR_line_MHz": 0.148}, "H7": {"Vzz_1e21_V_per_m2": 2.46, "asymmetry": 0.16, "isotope": "2H", "quadrupole_coupling_size_MHz": 0.17, "highest_NQR_line_MHz": 0.134}, "O1": {"Vzz_1e21_V_per_m2": 11.9, "asymmetry": 0.19, "isotope": "17O", "quadrupole_coupling_size_MHz": 7.35, "highest_NQR_line_MHz": 2.19}, "O2": {"Vzz_1e21_V_per_m2": -22.2, "asymmetry": 0.73, "isotope": "17O", "quadrupole_coupling_size_MHz": 13.7, "highest_NQR_line_MHz": 3.8}, "O3": {"Vzz_1e21_V_per_m2": -13.5, "asymmetry": 0.27, "isotope": "17O", "quadrupole_coupling_size_MHz": 8.34, "highest_NQR_line_MHz": 2.47}, "O4": {"Vzz_1e21_V_per_m2": -22.2, "asymmetry": 0.71, "isotope": "17O", "quadrupole_coupling_size_MHz": 13.8, "highest_NQR_line_MHz": 3.82}, "N1": {"Vzz_1e21_V_per_m2": -2.01, "asymmetry": 0.18, "Vzz_axis": "at 61° to its shortest bond (to O)", "isotope": "14N", "quadrupole_coupling_size_MHz": 0.995, "highest_NQR_line_MHz": 0.792}, "N2": {"Vzz_1e21_V_per_m2": 7.77, "asymmetry": 0.99, "isotope": "14N", "quadrupole_coupling_size_MHz": 3.84, "highest_NQR_line_MHz": 3.83}, "N3": {"Vzz_1e21_V_per_m2": 5.65, "asymmetry": 0.58, "Vzz_axis": "at 73° to the line to its nearest atom, an H", "isotope": "14N", "quadrupole_coupling_size_MHz": 2.79, "highest_NQR_line_MHz": 2.5}}}, "structure": {"cell": {"a": 4.988, "b": 8.504, "c": 8.59, "alpha": 102.87, "beta": 89.7, "gamma": 98.2}, "sites": [["C", "2i", 0.0186, 0.2185, 0.0038], ["C", "2i", 0.1292, 0.6504, 0.9076], ["C", "2i", 0.3028, 0.7809, 0.3821], ["C", "2i", 0.3739, 0.2884, 0.4773], ["C", "2i", 0.4152, 0.8062, 0.535], ["H", "2i", 0.1284, 0.8837, 0.0573], ["H", "2i", 0.1528, 0.1778, 0.0811], ["H", "2i", 0.1397, 0.8312, 0.3381], ["H", "2i", 0.1389, 0.2659, 0.9134], ["H", "2i", 0.1765, 0.5104, 0.7066], ["H", "2i", 0.2393, 0.3034, 0.3854], ["H", "2i", 0.4133, 0.6321, 0.1671], ["O", "2i", 0.0641, 0.5998, 0.7536], ["O", "2i", 0.1322, 0.9758, 0.6628], ["O", "2i", 0.2985, 0.5902, 0.9693], ["O", "2i", 0.465, 0.9268, 0.7989], ["N", "2i", 0.3325, 0.909, 0.6741], ["N", "2i", 0.359, 0.3666, 0.6279], ["N", "2i", 0.4447, 0.6776, 0.2892]], "relaxed_in": "r²SCAN+rVV10", "starting_structure": "a measured one from the Crystallography Open Database"}, "ground_state": {"method": "r²SCAN+rVV10", "program": "dft", "energy_above_hull_meV_per_atom": 366, "magnetic_order": "none"}, "notes_on_the_results": {"notes": ["By Löwdin's projections, N1's p orbital along the axis of Vzz holds 1.12 electrons, and the two across it 1.07 each on average; N2's p orbital along the axis of Vzz holds 1.00 electrons, and the two across it 1.39 each on average; N3's p orbital along the axis of Vzz holds 1.07 electrons, and the two across it 1.38 each on average. These counts move charge from anions to cations, so they compare only between sites with like neighbours, and to about 0.03 electron. In our tests such counts followed large changes of a gradient, but not always those of about 10%.", "Where the asymmetry is near 1, Vzz's sign and axis say little.", "The remaining notes are on the crystal's structure and ground state.", "Its volume ends 7% smaller than in the measured structure from which it began. The calculation leaves out thermal and zero-point expansion."]}, "run_times": {"this_property": ["r²SCAN+rVV10 single point with electric field gradients (38 atoms, 128 k-points): 22 s on 16 vCPUs (Intel Xeon).", "r²SCAN+rVV10 single point (38 atoms, 128 k-points): 15 s on 16 vCPUs (AMD EPYC).", "Together these used 9.9 vCPU-minutes."]}}